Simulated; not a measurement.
{"material": "amorphous Nd₀.₇Al₀.₃O₁.₅ on GaN", "family": "amorphous insulators on GaN and silicon carbide", "design": {"channel": "GaN", "host": "Nd", "guest": "Al", "share": 0.3, "nitrogen": 0}, "what": "one periodic stack of amorphous Nd₀.₇Al₀.₃O₁.₅ and GaN(0001), with two interfaces", "formula": "Al12Ga120Nd28H18N120O69", "method": "Quenched from the melt with the learned potential PET-MAD, and partly relaxed in r²SCAN (our DFT code) with the channel's inner planes held. The barriers use this stack's line-up, HSE06 edges for the channel, and dielectric-dependent PBE0 edges for the vibrating glass. The channel is two mirrored halves, whose backs are capped with hydrogen and face each other across a gap.", "check_against_measurements": {"summary": "Barriers for holes were compared with 18 photoemission values from three groups, mostly of simple oxides on GaN. A change of insulator within one group's values was 0.63 eV off, against 1.03 eV for predicting no change, but among the metal oxides alone it was hardly better than predicting no change. Barriers for electrons failed the same check (1.6 eV off, no better than no change), and oxynitrides, the interface's own dipole and the other properties are unchecked.", "properties": {"barrier for holes": {"bar": "missed, with an error in a change of 0.63 eV, where 0.5 was allowed and predicting no change gives 1.03", "least_change_taken_as_resolved": "0.65 eV"}}, "failed": {"barrier for electrons": "an error in a change of 1.63 eV, against a bar of 0.50 and 1.60 for predicting no change"}}, "known_limit": "Against 12 measured cases on GaN and SiC, ten of this method's conduction edges were within about 0.8 eV, as often high as low. MgO's was about 3 eV too low, and that of an oxide of Al and Ti 1.5 eV too high. So a change in the barrier for electrons between insulators was no better than predicting none. Where our DFT code holds a lanthanide's 4f shell in the core, it uses pslibrary's PAW files with an added f projector. That projector was set by agreement with VASP, so a repeat in VASP isn't wholly independent.", "caveats": ["The learned potential treated Nd as La. DFT has Nd with its 4f shell in the core, so the edges leave out any 4f levels.", "By our own rule, a cell is partly crystallised if its cations' strongest Bragg peak is over half a perfect crystal's. Glassy ones have 0.15 to 0.4 of it, and some lie between.", "The hybrid's gaps of these glasses can miss those of real films by about 2 eV either way. Silica's is 9.9 eV against a measured 8.9 (Afanas'ev and Stesmans, 2000), and MgO's barriers on GaN are 2.3 eV for holes and 0.1 for electrons, against a measured 1.2 and 2.8 (Supardan and colleagues, 2019)."], "quench_ps": 13.8, "partly_crystallised": false, "strongest_bragg_peak_of_the_cations": 0.466, "barriers_ev": {"electrons": 1.633, "holes": 0.934}, "r2scan_gap_at_one_k_point_ev": 2.298, "largest_force_left_ev_angstrom": 0.149, "structure_from_learned_potential": {"lattice_angstrom": [[9.567, 5.524, 0.0], [-9.567, 5.524, 0.0], [0.0, 0.0, 47.282]], "sites_fractional": [["Ga", 0.9997, 0.4968, 0.5851], ["Ga", 0.1517, 0.8275, 0.5933], ["Ga", 0.0019, 0.0068, 0.594], ["Ga", 0.1678, 0.3335, 0.5962], ["Ga", 0.3293, 0.6656, 0.5945], ["Ga", 0.339, 0.1648, 0.5957], ["Ga", 0.4972, 0.4989, 0.594], ["Ga", 0.6741, 0.8338, 0.5937], ["Ga", 0.5006, 0.994, 0.5944], ["Ga", 0.683, 0.3253, 0.5928], ["Ga", 0.8188, 0.6482, 0.5922], ["Ga", 0.8275, 0.1786, 0.5918], ["N", 0.1647, 0.6672, 0.5793], ["N", 0.3285, 0.9921, 0.5816], ["N", 0.1736, 0.1701, 0.5809], ["N", 0.3293, 0.4987, 0.5806], ["N", 0.5007, 0.8276, 0.5809], ["N", 0.5103, 0.3327, 0.5824], ["N", 0.662, 0.6624, 0.5789], ["N", 0.8353, 0.0102, 0.581], ["N", 0.6555, 0.1547, 0.5767], ["N", 0.834, 0.4946, 0.577], ["N", 0.9858, 0.8285, 0.5803], ["N", 0.0037, 0.3319, 0.5789], ["Ga", 0.1688, 0.6688, 0.5375], ["Ga", 0.3336, 0.9998, 0.5394], ["Ga", 0.1682, 0.1676, 0.5393], ["Ga", 0.3326, 0.4997, 0.5392], ["Ga", 0.5005, 0.8329, 0.5392], ["Ga", 0.5012, 0.3331, 0.5396], ["Ga", 0.6654, 0.6661, 0.5382], ["Ga", 0.8335, 0.0009, 0.539], ["Ga", 0.6647, 0.1648, 0.5369], ["Ga", 0.8318, 0.4996, 0.5363], ["Ga", 0.9979, 0.833, 0.5388], ["Ga", 0.0012, 0.3312, 0.5373], ["N", 0.0, 0.5, 0.5249], ["N", 0.1667, 0.8333, 0.5249], ["N", 0.0, 0.0, 0.5249], ["N", 0.1667, 0.3333, 0.5249], ["N", 0.3333, 0.6667, 0.5249], ["N", 0.3333, 0.1667, 0.5249], ["N", 0.5, 0.5, 0.5249], ["N", 0.6667, 0.8333, 0.5249], ["N", 0.5, 0.0, 0.5249], ["N", 0.6667, 0.3333, 0.5249], ["N", 0.8333, 0.6667, 0.5249], ["N", 0.8333, 0.1667, 0.5249], ["Ga", 0.0, 0.5, 0.4835], ["Ga", 0.1667, 0.8333, 0.4835], ["Ga", 0.0, 0.0, 0.4835], ["Ga", 0.1667, 0.3333, 0.4835], ["Ga", 0.3333, 0.6667, 0.4835], ["Ga", 0.3333, 0.1667, 0.4835], ["Ga", 0.5, 0.5, 0.4835], ["Ga", 0.6667, 0.8333, 0.4835], ["Ga", 0.5, 0.0, 0.4835], ["Ga", 0.6667, 0.3333, 0.4835], ["Ga", 0.8333, 0.6667, 0.4835], ["Ga", 0.8333, 0.1667, 0.4835], ["N", 0.1667, 0.6667, 0.47], ["N", 0.3333, 1.0, 0.47], ["N", 0.1667, 0.1667, 0.47], ["N", 0.3333, 0.5, 0.47], ["N", 0.5, 0.8333, 0.47], ["N", 0.5, 0.3333, 0.47], ["N", 0.6667, 0.6667, 0.47], ["N", 0.8333, 1.0, 0.47], ["N", 0.6667, 0.1667, 0.47], ["N", 0.8333, 0.5, 0.47], ["N", 0.0, 0.8333, 0.47], ["N", 1.0, 0.3333, 0.47], ["Ga", 0.1667, 0.6667, 0.4286], ["Ga", 0.3333, 1.0, 0.4286], ["Ga", 0.1667, 0.1667, 0.4286], ["Ga", 0.3333, 0.5, 0.4286], ["Ga", 0.5, 0.8333, 0.4286], ["Ga", 0.5, 0.3333, 0.4286], ["Ga", 0.6667, 0.6667, 0.4286], ["Ga", 0.8333, 1.0, 0.4286], ["Ga", 0.6667, 0.1667, 0.4286], ["Ga", 0.8333, 0.5, 0.4286], ["Ga", 0.0, 0.8333, 0.4286], ["Ga", 1.0, 0.3333, 0.4286], ["N", 0.0, 0.5, 0.4151], ["N", 0.1667, 0.8333, 0.4151], ["N", 0.0, 0.0, 0.4151], ["N", 0.1667, 0.3333, 0.4151], ["N", 0.3333, 0.6667, 0.4151], ["N", 0.3333, 0.1667, 0.4151], ["N", 0.5, 0.5, 0.4151], ["N", 0.6667, 0.8333, 0.4151], ["N", 0.5, 0.0, 0.4151], ["N", 0.6667, 0.3333, 0.4151], ["N", 0.8333, 0.6667, 0.4151], ["N", 0.8333, 0.1667, 0.4151], ["Ga", 0.0, 0.5, 0.3737], ["Ga", 0.1667, 0.8333, 0.3737], ["Ga", 0.0, 0.0, 0.3737], ["Ga", 0.1667, 0.3333, 0.3737], ["Ga", 0.3333, 0.6667, 0.3737], ["Ga", 0.3333, 0.1667, 0.3737], ["Ga", 0.5, 0.5, 0.3737], ["Ga", 0.6667, 0.8333, 0.3737], ["Ga", 0.5, 0.0, 0.3737], ["Ga", 0.6667, 0.3333, 0.3737], ["Ga", 0.8333, 0.6667, 0.3737], ["Ga", 0.8333, 0.1667, 0.3737], ["N", 0.1667, 0.6667, 0.3602], ["N", 0.3333, 1.0, 0.3602], ["N", 0.1667, 0.1667, 0.3602], ["N", 0.3333, 0.5, 0.3602], ["N", 0.5, 0.8333, 0.3602], ["N", 0.5, 0.3333, 0.3602], ["N", 0.6667, 0.6667, 0.3602], ["N", 0.8333, 1.0, 0.3602], ["N", 0.6667, 0.1667, 0.3602], ["N", 0.8333, 0.5, 0.3602], ["N", 0.0, 0.8333, 0.3602], ["N", 1.0, 0.3333, 0.3602], ["H", 0.3333, 1.0, 0.3386], ["H", 0.1667, 0.1667, 0.3386], ["H", 0.3333, 0.5, 0.3386], ["H", 0.5, 0.8333, 0.3386], ["H", 0.6667, 0.6667, 0.3386], ["H", 0.6667, 0.1667, 0.3386], ["H", 0.8333, 0.5, 0.3386], ["H", 0.0, 0.8333, 0.3386], ["H", 1.0, 0.3333, 0.3386], ["Ga", 0.0058, 0.4988, 0.9982], ["Ga", 0.1693, 0.8319, 0.0023], ["Ga", 0.0041, 0.9933, 0.9985], ["Ga", 0.1725, 0.3304, 0.9996], ["Ga", 0.336, 0.6694, 0.9982], ["Ga", 0.3327, 0.161, 0.0038], ["Ga", 0.5022, 0.5034, 0.0025], ["Ga", 0.6701, 0.8333, 0.9967], ["Ga", 0.5012, 0.9997, 0.0012], ["Ga", 0.6675, 0.3318, 0.0088], ["Ga", 0.8309, 0.6597, 0.9973], ["Ga", 0.8384, 0.1677, 0.9998], ["N", 0.1684, 0.6642, 0.0136], ["N", 0.336, 0.9981, 0.0158], ["N", 0.1661, 0.1625, 0.0141], ["N", 0.3337, 0.5016, 0.0137], ["N", 0.5052, 0.834, 0.0126], ["N", 0.5003, 0.3324, 0.0152], ["N", 0.6714, 0.6695, 0.0127], ["N", 0.836, 0.998, 0.012], ["N", 0.6694, 0.1651, 0.0143], ["N", 0.8371, 0.498, 0.0132], ["N", 0.9969, 0.8243, 0.0133], ["N", 0.0061, 0.3334, 0.0129], ["Ga", 0.1674, 0.666, 0.0547], ["Ga", 0.3336, 0.9992, 0.0562], ["Ga", 0.1651, 0.166, 0.0552], ["Ga", 0.3323, 0.5005, 0.0549], ["Ga", 0.5009, 0.8323, 0.0542], ["Ga", 0.4986, 0.3335, 0.0567], ["Ga", 0.6686, 0.6687, 0.0544], ["Ga", 0.8335, 0.9989, 0.0539], ["Ga", 0.6672, 0.1643, 0.0561], ["Ga", 0.8369, 0.503, 0.0554], ["Ga", 0.9992, 0.8324, 0.0545], ["Ga", 0.0012, 0.3337, 0.0544], ["N", 0.0, 0.5, 0.0685], ["N", 0.1667, 0.8333, 0.0685], ["N", 0.0, 0.0, 0.0685], ["N", 0.1667, 0.3333, 0.0685], ["N", 0.3333, 0.6667, 0.0685], ["N", 0.3333, 0.1667, 0.0685], ["N", 0.5, 0.5, 0.0685], ["N", 0.6667, 0.8333, 0.0685], ["N", 0.5, 0.0, 0.0685], ["N", 0.6667, 0.3333, 0.0685], ["N", 0.8333, 0.6667, 0.0685], ["N", 0.8333, 0.1667, 0.0685], ["Ga", 0.0, 0.5, 0.1099], ["Ga", 0.1667, 0.8333, 0.1099], ["Ga", 0.0, 0.0, 0.1099], ["Ga", 0.1667, 0.3333, 0.1099], ["Ga", 0.3333, 0.6667, 0.1099], ["Ga", 0.3333, 0.1667, 0.1099], ["Ga", 0.5, 0.5, 0.1099], ["Ga", 0.6667, 0.8333, 0.1099], ["Ga", 0.5, 0.0, 0.1099], ["Ga", 0.6667, 0.3333, 0.1099], ["Ga", 0.8333, 0.6667, 0.1099], ["Ga", 0.8333, 0.1667, 0.1099], ["N", 0.1667, 0.6667, 0.1234], ["N", 0.3333, 1.0, 0.1234], ["N", 0.1667, 0.1667, 0.1234], ["N", 0.3333, 0.5, 0.1234], ["N", 0.5, 0.8333, 0.1234], ["N", 0.5, 0.3333, 0.1234], ["N", 0.6667, 0.6667, 0.1234], ["N", 0.8333, 1.0, 0.1234], ["N", 0.6667, 0.1667, 0.1234], ["N", 0.8333, 0.5, 0.1234], ["N", 0.0, 0.8333, 0.1234], ["N", 1.0, 0.3333, 0.1234], ["Ga", 0.1667, 0.6667, 0.1648], ["Ga", 0.3333, 1.0, 0.1648], ["Ga", 0.1667, 0.1667, 0.1648], ["Ga", 0.3333, 0.5, 0.1648], ["Ga", 0.5, 0.8333, 0.1648], ["Ga", 0.5, 0.3333, 0.1648], ["Ga", 0.6667, 0.6667, 0.1648], ["Ga", 0.8333, 1.0, 0.1648], ["Ga", 0.6667, 0.1667, 0.1648], ["Ga", 0.8333, 0.5, 0.1648], ["Ga", 0.0, 0.8333, 0.1648], ["Ga", 1.0, 0.3333, 0.1648], ["N", 0.0, 0.5, 0.1783], ["N", 0.1667, 0.8333, 0.1783], ["N", 0.0, 0.0, 0.1783], ["N", 0.1667, 0.3333, 0.1783], ["N", 0.3333, 0.6667, 0.1783], ["N", 0.3333, 0.1667, 0.1783], ["N", 0.5, 0.5, 0.1783], ["N", 0.6667, 0.8333, 0.1783], ["N", 0.5, 0.0, 0.1783], ["N", 0.6667, 0.3333, 0.1783], ["N", 0.8333, 0.6667, 0.1783], ["N", 0.8333, 0.1667, 0.1783], ["Ga", 0.0, 0.5, 0.2197], ["Ga", 0.1667, 0.8333, 0.2197], ["Ga", 0.0, 0.0, 0.2197], ["Ga", 0.1667, 0.3333, 0.2197], ["Ga", 0.3333, 0.6667, 0.2197], ["Ga", 0.3333, 0.1667, 0.2197], ["Ga", 0.5, 0.5, 0.2197], ["Ga", 0.6667, 0.8333, 0.2197], ["Ga", 0.5, 0.0, 0.2197], ["Ga", 0.6667, 0.3333, 0.2197], ["Ga", 0.8333, 0.6667, 0.2197], ["Ga", 0.8333, 0.1667, 0.2197], ["N", 0.1667, 0.6667, 0.2333], ["N", 0.3333, 1.0, 0.2333], ["N", 0.1667, 0.1667, 0.2333], ["N", 0.3333, 0.5, 0.2333], ["N", 0.5, 0.8333, 0.2333], ["N", 0.5, 0.3333, 0.2333], ["N", 0.6667, 0.6667, 0.2333], ["N", 0.8333, 1.0, 0.2333], ["N", 0.6667, 0.1667, 0.2333], ["N", 0.8333, 0.5, 0.2333], ["N", 0.0, 0.8333, 0.2333], ["N", 1.0, 0.3333, 0.2333], ["H", 0.3333, 1.0, 0.2548], ["H", 0.1667, 0.1667, 0.2548], ["H", 0.3333, 0.5, 0.2548], ["H", 0.5, 0.8333, 0.2548], ["H", 0.6667, 0.6667, 0.2548], ["H", 0.6667, 0.1667, 0.2548], ["H", 0.8333, 0.5, 0.2548], ["H", 0.0, 0.8333, 0.2548], ["H", 1.0, 0.3333, 0.2548], ["Nd", 0.1134, 0.4995, 0.6639], ["O", 0.1201, 0.6013, 0.8428], ["O", 0.4896, 0.0176, 0.9626], ["O", 0.8253, 0.4766, 0.8581], ["O", 0.8659, 0.7721, 0.7594], ["O", 0.6855, 0.1106, 0.9113], ["O", 0.4717, 0.4694, 0.7825], ["Nd", 0.0339, 0.222, 0.8654], ["Nd", 0.5849, 0.4025, 0.6579], ["Nd", 0.4319, 0.4615, 0.7236], ["Al", 0.5256, 0.3431, 0.7758], ["O", 0.5436, 0.9304, 0.8701], ["Nd", 0.0856, 0.2486, 0.7767], ["O", 0.5519, 0.2016, 0.8691], ["O", 0.6354, 0.2433, 0.6858], ["O", 0.5687, 0.5562, 0.8749], ["O", 0.3965, 0.2997, 0.6906], ["Nd", 0.816, 0.3633, 0.7283], ["O", 0.2443, 0.0091, 0.6901], ["Nd", 0.0619, 0.8776, 0.825], ["Nd", 0.3566, 0.1885, 0.8819], ["O", 0.0368, 0.5579, 0.9028], ["O", 0.111, 0.8017, 0.6315], ["O", 0.385, 0.1688, 0.7694], ["Al", 0.9562, 0.6866, 0.7735], ["O", 0.0108, 0.9752, 0.9605], ["O", 0.1524, 0.7032, 0.6915], ["Al", 0.9299, 0.8815, 0.8783], ["O", 0.9273, 0.3261, 0.6907], ["O", 0.4364, 0.3431, 0.918], ["O", 0.4977, 0.4808, 0.9645], ["O", 0.2096, 0.3262, 0.9607], ["O", 0.6007, 0.3802, 0.741], ["O", 0.6339, 0.3524, 0.8038], ["O", 0.6202, 0.6064, 0.6885], ["O", 0.4118, 0.6451, 0.9052], ["O", 0.0114, 0.5014, 0.9594], ["Nd", 0.8886, 0.0362, 0.9328], ["Nd", 0.257, 0.6441, 0.7347], ["Al", 0.8175, 0.8719, 0.781], ["O", 0.2976, 0.9386, 0.8326], ["O", 0.4994, 0.6846, 0.7452], ["Nd", 0.6863, 0.5588, 0.8339], ["O", 0.9353, 0.8776, 0.6967], ["Al", 0.4862, 0.6381, 0.7817], ["O", 0.6309, 0.91, 0.6866], ["O", 0.5269, 0.9996, 0.6332], ["O", 0.0457, 0.7717, 0.8733], ["O", 0.6692, 0.8332, 0.9563], ["Nd", 0.3887, 0.9691, 0.7862], ["Nd", 0.8963, 0.7958, 0.6511], ["O", 0.986, 0.5941, 0.7466], ["Nd", 0.7322, 0.1282, 0.6636], ["Nd", 0.5141, 0.874, 0.9296], ["O", 0.8944, 0.6225, 0.8069], ["Al", 0.6436, 0.1157, 0.8754], ["O", 0.3276, 0.6397, 0.7912], ["O", 0.3445, 0.1634, 0.964], ["O", 0.8526, 0.9937, 0.8814], ["O", 0.8323, 0.7912, 0.8477], ["Nd", 0.7231, 0.8233, 0.7177], ["O", 0.1975, 0.8622, 0.9641], ["O", 0.8143, 0.623, 0.9586], ["Al", 0.9949, 0.5924, 0.8685], ["O", 0.2043, 0.4019, 0.7447], ["Nd", 0.1932, 0.1789, 0.6627], ["O", 0.3763, 0.6295, 0.8462], ["Nd", 0.5048, 0.6975, 0.6577], ["O", 0.7099, 0.8245, 0.6313], ["O", 0.3099, 0.557, 0.6924], ["O", 0.9381, 0.9958, 0.8051], ["Nd", 0.8328, 0.3296, 0.9278], ["O", 0.7953, 0.2868, 0.6217], ["Al", 0.3377, 0.012, 0.9492], ["O", 0.9965, 0.2755, 0.9111], ["O", 0.3239, 0.9721, 0.9128], ["O", 0.3543, 0.1664, 0.6348], ["O", 0.2671, 0.369, 0.8761], ["O", 0.8817, 0.263, 0.7728], ["Nd", 0.1948, 0.4944, 0.9302], ["O", 0.8643, 0.797, 0.9111], ["Nd", 0.0216, 0.7425, 0.9323], ["Nd", 0.3059, 0.8138, 0.868], ["O", 0.1121, 0.3718, 0.8176], ["O", 0.8341, 0.1795, 0.9616], ["O", 0.1, 0.0383, 0.8686], ["O", 0.3424, 0.6836, 0.9596], ["O", 0.7803, 0.5762, 0.6291], ["Nd", 0.0978, 0.8414, 0.7219], ["O", 0.8003, 0.9858, 0.7568], ["O", 0.4773, 0.4983, 0.6325], ["O", 0.7914, 0.1745, 0.8516], ["O", 0.6318, 0.0273, 0.7989], ["O", 0.3039, 0.6766, 0.6332], ["Nd", 0.4541, 0.1383, 0.7195], ["O", 0.3319, 0.8892, 0.7389], ["O", 0.6432, 0.1306, 0.742], ["O", 0.1431, 0.3354, 0.6349], ["Al", 0.3633, 0.3217, 0.951], ["Nd", 0.7032, 0.9201, 0.8388], ["Nd", 0.8273, 0.348, 0.8179], ["O", 0.0194, 0.0173, 0.6328], ["Al", 0.4042, 0.5439, 0.8746], ["O", 0.6531, 0.7536, 0.7982], ["Nd", 0.3068, 0.8972, 0.6564], ["Al", 0.231, 0.5545, 0.8229], ["O", 0.1241, 0.8397, 0.7792], ["Nd", 0.6331, 0.6087, 0.9253], ["Al", 0.73, 0.0912, 0.7679]]}, "structure_after_r2scan": {"lattice_angstrom": [[9.567, 5.524, 0.0], [-9.567, 5.524, 0.0], [0.0, 0.0, 47.282]], "sites_fractional": [["Ga", 0.9967, 0.4962, 0.5871], ["Ga", 0.1512, 0.8301, 0.5937], ["Ga", 0.0034, 0.0119, 0.594], ["Ga", 0.1675, 0.3382, 0.597], ["Ga", 0.3289, 0.6686, 0.5955], ["Ga", 0.3384, 0.1655, 0.595], ["Ga", 0.4969, 0.504, 0.5953], ["Ga", 0.6754, 0.8355, 0.5934], ["Ga", 0.5013, 0.9956, 0.5956], ["Ga", 0.6792, 0.3257, 0.5933], ["Ga", 0.8203, 0.6532, 0.5936], ["Ga", 0.827, 0.1789, 0.5924], ["N", 0.1622, 0.6674, 0.5801], ["N", 0.3292, 0.9927, 0.5814], ["N", 0.1748, 0.175, 0.5808], ["N", 0.3294, 0.5024, 0.5809], ["N", 0.5012, 0.8297, 0.5813], ["N", 0.5091, 0.3363, 0.5828], ["N", 0.6628, 0.6637, 0.5791], ["N", 0.8356, 0.0121, 0.5807], ["N", 0.655, 0.1563, 0.5772], ["N", 0.8321, 0.4966, 0.5783], ["N", 0.9861, 0.832, 0.5804], ["N", 0.0027, 0.3331, 0.5792], ["Ga", 0.1681, 0.6684, 0.5382], ["Ga", 0.3337, 0.9995, 0.5396], ["Ga", 0.1684, 0.1686, 0.5395], ["Ga", 0.3326, 0.5002, 0.5396], ["Ga", 0.5004, 0.8331, 0.5396], ["Ga", 0.5014, 0.3342, 0.54], ["Ga", 0.6656, 0.6659, 0.5386], ["Ga", 0.8336, 0.0015, 0.5391], ["Ga", 0.6645, 0.1648, 0.5374], ["Ga", 0.8318, 0.4999, 0.5372], ["Ga", 0.9976, 0.8333, 0.5391], ["Ga", 0.0013, 0.3317, 0.5379], ["N", 0.0, 0.5, 0.5249], ["N", 0.1667, 0.8333, 0.5249], ["N", 0.0, 0.0, 0.5249], ["N", 0.1667, 0.3333, 0.5249], ["N", 0.3333, 0.6667, 0.5249], ["N", 0.3333, 0.1667, 0.5249], ["N", 0.5, 0.5, 0.5249], ["N", 0.6667, 0.8333, 0.5249], ["N", 0.5, 0.0, 0.5249], ["N", 0.6667, 0.3333, 0.5249], ["N", 0.8333, 0.6667, 0.5249], ["N", 0.8333, 0.1667, 0.5249], ["Ga", 0.0, 0.5, 0.4835], ["Ga", 0.1667, 0.8333, 0.4835], ["Ga", 0.0, 0.0, 0.4835], ["Ga", 0.1667, 0.3333, 0.4835], ["Ga", 0.3333, 0.6667, 0.4835], ["Ga", 0.3333, 0.1667, 0.4835], ["Ga", 0.5, 0.5, 0.4835], ["Ga", 0.6667, 0.8333, 0.4835], ["Ga", 0.5, 0.0, 0.4835], ["Ga", 0.6667, 0.3333, 0.4835], ["Ga", 0.8333, 0.6667, 0.4835], ["Ga", 0.8333, 0.1667, 0.4835], ["N", 0.1667, 0.6667, 0.47], ["N", 0.3333, 1.0, 0.47], ["N", 0.1667, 0.1667, 0.47], ["N", 0.3333, 0.5, 0.47], ["N", 0.5, 0.8333, 0.47], ["N", 0.5, 0.3333, 0.47], ["N", 0.6667, 0.6667, 0.47], ["N", 0.8333, 1.0, 0.47], ["N", 0.6667, 0.1667, 0.47], ["N", 0.8333, 0.5, 0.47], ["N", 0.0, 0.8333, 0.47], ["N", 1.0, 0.3333, 0.47], ["Ga", 0.1667, 0.6667, 0.4286], ["Ga", 0.3333, 1.0, 0.4286], ["Ga", 0.1667, 0.1667, 0.4286], ["Ga", 0.3333, 0.5, 0.4286], ["Ga", 0.5, 0.8333, 0.4286], ["Ga", 0.5, 0.3333, 0.4286], ["Ga", 0.6667, 0.6667, 0.4286], ["Ga", 0.8333, 1.0, 0.4286], ["Ga", 0.6667, 0.1667, 0.4286], ["Ga", 0.8333, 0.5, 0.4286], ["Ga", 0.0, 0.8333, 0.4286], ["Ga", 1.0, 0.3333, 0.4286], ["N", 0.0, 0.5, 0.4151], ["N", 0.1667, 0.8333, 0.4151], ["N", 0.0, 0.0, 0.4151], ["N", 0.1667, 0.3333, 0.4151], ["N", 0.3333, 0.6667, 0.4151], ["N", 0.3333, 0.1667, 0.4151], ["N", 0.5, 0.5, 0.4151], ["N", 0.6667, 0.8333, 0.4151], ["N", 0.5, 0.0, 0.4151], ["N", 0.6667, 0.3333, 0.4151], ["N", 0.8333, 0.6667, 0.4151], ["N", 0.8333, 0.1667, 0.4151], ["Ga", 0.0, 0.5, 0.3737], ["Ga", 0.1667, 0.8333, 0.3737], ["Ga", 0.0, 0.0, 0.3737], ["Ga", 0.1667, 0.3333, 0.3737], ["Ga", 0.3333, 0.6667, 0.3737], ["Ga", 0.3333, 0.1667, 0.3737], ["Ga", 0.5, 0.5, 0.3737], ["Ga", 0.6667, 0.8333, 0.3737], ["Ga", 0.5, 0.0, 0.3737], ["Ga", 0.6667, 0.3333, 0.3737], ["Ga", 0.8333, 0.6667, 0.3737], ["Ga", 0.8333, 0.1667, 0.3737], ["N", 0.1667, 0.6667, 0.3602], ["N", 0.3333, 1.0, 0.3602], ["N", 0.1667, 0.1667, 0.3602], ["N", 0.3333, 0.5, 0.3602], ["N", 0.5, 0.8333, 0.3602], ["N", 0.5, 0.3333, 0.3602], ["N", 0.6667, 0.6667, 0.3602], ["N", 0.8333, 1.0, 0.3602], ["N", 0.6667, 0.1667, 0.3602], ["N", 0.8333, 0.5, 0.3602], ["N", 0.0, 0.8333, 0.3602], ["N", 1.0, 0.3333, 0.3602], ["H", 0.3333, 1.0, 0.3386], ["H", 0.1667, 0.1667, 0.3386], ["H", 0.3333, 0.5, 0.3386], ["H", 0.5, 0.8333, 0.3386], ["H", 0.6667, 0.6667, 0.3386], ["H", 0.6667, 0.1667, 0.3386], ["H", 0.8333, 0.5, 0.3386], ["H", 0.0, 0.8333, 0.3386], ["H", 1.0, 0.3333, 0.3386], ["Ga", 0.0067, 0.5003, 0.9976], ["Ga", 0.1681, 0.834, 0.0009], ["Ga", 0.0032, 0.997, 0.9978], ["Ga", 0.1729, 0.3338, 0.9987], ["Ga", 0.3345, 0.6706, 0.9972], ["Ga", 0.3323, 0.1636, 0.0035], ["Ga", 0.5029, 0.506, 0.0021], ["Ga", 0.6697, 0.8363, 0.996], ["Ga", 0.4985, 0.0005, 0.9999], ["Ga", 0.6673, 0.3336, 0.0079], ["Ga", 0.8308, 0.6611, 0.9968], ["Ga", 0.8389, 0.1701, 0.9997], ["N", 0.1683, 0.6673, 0.0131], ["N", 0.3344, 0.9994, 0.0152], ["N", 0.1664, 0.1661, 0.0138], ["N", 0.3343, 0.5041, 0.0134], ["N", 0.504, 0.8355, 0.012], ["N", 0.5004, 0.3345, 0.015], ["N", 0.6721, 0.6724, 0.0124], ["N", 0.8349, 0.9997, 0.012], ["N", 0.6675, 0.1657, 0.0137], ["N", 0.8376, 0.4994, 0.013], ["N", 0.9968, 0.8273, 0.0127], ["N", 0.0072, 0.3358, 0.0129], ["Ga", 0.1674, 0.6667, 0.0542], ["Ga", 0.3333, 0.9991, 0.0557], ["Ga", 0.1649, 0.1665, 0.0548], ["Ga", 0.3322, 0.5008, 0.0545], ["Ga", 0.5007, 0.8326, 0.0537], ["Ga", 0.4986, 0.3337, 0.0564], ["Ga", 0.6688, 0.6693, 0.0541], ["Ga", 0.8332, 0.9989, 0.0536], ["Ga", 0.6667, 0.1642, 0.0556], ["Ga", 0.837, 0.503, 0.0551], ["Ga", 0.9993, 0.8327, 0.054], ["Ga", 0.0017, 0.3342, 0.0542], ["N", 0.0, 0.5, 0.0685], ["N", 0.1667, 0.8333, 0.0685], ["N", 0.0, 0.0, 0.0685], ["N", 0.1667, 0.3333, 0.0685], ["N", 0.3333, 0.6667, 0.0685], ["N", 0.3333, 0.1667, 0.0685], ["N", 0.5, 0.5, 0.0685], ["N", 0.6667, 0.8333, 0.0685], ["N", 0.5, 0.0, 0.0685], ["N", 0.6667, 0.3333, 0.0685], ["N", 0.8333, 0.6667, 0.0685], ["N", 0.8333, 0.1667, 0.0685], ["Ga", 0.0, 0.5, 0.1099], ["Ga", 0.1667, 0.8333, 0.1099], ["Ga", 0.0, 0.0, 0.1099], ["Ga", 0.1667, 0.3333, 0.1099], ["Ga", 0.3333, 0.6667, 0.1099], ["Ga", 0.3333, 0.1667, 0.1099], ["Ga", 0.5, 0.5, 0.1099], ["Ga", 0.6667, 0.8333, 0.1099], ["Ga", 0.5, 0.0, 0.1099], ["Ga", 0.6667, 0.3333, 0.1099], ["Ga", 0.8333, 0.6667, 0.1099], ["Ga", 0.8333, 0.1667, 0.1099], ["N", 0.1667, 0.6667, 0.1234], ["N", 0.3333, 1.0, 0.1234], ["N", 0.1667, 0.1667, 0.1234], ["N", 0.3333, 0.5, 0.1234], ["N", 0.5, 0.8333, 0.1234], ["N", 0.5, 0.3333, 0.1234], ["N", 0.6667, 0.6667, 0.1234], ["N", 0.8333, 1.0, 0.1234], ["N", 0.6667, 0.1667, 0.1234], ["N", 0.8333, 0.5, 0.1234], ["N", 0.0, 0.8333, 0.1234], ["N", 1.0, 0.3333, 0.1234], ["Ga", 0.1667, 0.6667, 0.1648], ["Ga", 0.3333, 1.0, 0.1648], ["Ga", 0.1667, 0.1667, 0.1648], ["Ga", 0.3333, 0.5, 0.1648], ["Ga", 0.5, 0.8333, 0.1648], ["Ga", 0.5, 0.3333, 0.1648], ["Ga", 0.6667, 0.6667, 0.1648], ["Ga", 0.8333, 1.0, 0.1648], ["Ga", 0.6667, 0.1667, 0.1648], ["Ga", 0.8333, 0.5, 0.1648], ["Ga", 0.0, 0.8333, 0.1648], ["Ga", 1.0, 0.3333, 0.1648], ["N", 0.0, 0.5, 0.1783], ["N", 0.1667, 0.8333, 0.1783], ["N", 0.0, 0.0, 0.1783], ["N", 0.1667, 0.3333, 0.1783], ["N", 0.3333, 0.6667, 0.1783], ["N", 0.3333, 0.1667, 0.1783], ["N", 0.5, 0.5, 0.1783], ["N", 0.6667, 0.8333, 0.1783], ["N", 0.5, 0.0, 0.1783], ["N", 0.6667, 0.3333, 0.1783], ["N", 0.8333, 0.6667, 0.1783], ["N", 0.8333, 0.1667, 0.1783], ["Ga", 0.0, 0.5, 0.2197], ["Ga", 0.1667, 0.8333, 0.2197], ["Ga", 0.0, 0.0, 0.2197], ["Ga", 0.1667, 0.3333, 0.2197], ["Ga", 0.3333, 0.6667, 0.2197], ["Ga", 0.3333, 0.1667, 0.2197], ["Ga", 0.5, 0.5, 0.2197], ["Ga", 0.6667, 0.8333, 0.2197], ["Ga", 0.5, 0.0, 0.2197], ["Ga", 0.6667, 0.3333, 0.2197], ["Ga", 0.8333, 0.6667, 0.2197], ["Ga", 0.8333, 0.1667, 0.2197], ["N", 0.1667, 0.6667, 0.2333], ["N", 0.3333, 1.0, 0.2333], ["N", 0.1667, 0.1667, 0.2333], ["N", 0.3333, 0.5, 0.2333], ["N", 0.5, 0.8333, 0.2333], ["N", 0.5, 0.3333, 0.2333], ["N", 0.6667, 0.6667, 0.2333], ["N", 0.8333, 1.0, 0.2333], ["N", 0.6667, 0.1667, 0.2333], ["N", 0.8333, 0.5, 0.2333], ["N", 0.0, 0.8333, 0.2333], ["N", 1.0, 0.3333, 0.2333], ["H", 0.3333, 1.0, 0.2548], ["H", 0.1667, 0.1667, 0.2548], ["H", 0.3333, 0.5, 0.2548], ["H", 0.5, 0.8333, 0.2548], ["H", 0.6667, 0.6667, 0.2548], ["H", 0.6667, 0.1667, 0.2548], ["H", 0.8333, 0.5, 0.2548], ["H", 0.0, 0.8333, 0.2548], ["H", 1.0, 0.3333, 0.2548], ["Nd", 0.138, 0.5217, 0.667], ["O", 0.1623, 0.647, 0.8476], ["O", 0.476, 0.0096, 0.9614], ["O", 0.8423, 0.4885, 0.853], ["O", 0.8556, 0.8118, 0.7597], ["O", 0.6821, 0.1125, 0.9136], ["O", 0.4853, 0.5115, 0.7801], ["Nd", 0.031, 0.2232, 0.8644], ["Nd", 0.6021, 0.4613, 0.6632], ["Nd", 0.4301, 0.4947, 0.7254], ["Al", 0.5313, 0.3811, 0.7744], ["O", 0.5257, 0.9199, 0.8757], ["Nd", 0.0701, 0.2923, 0.7786], ["O", 0.5435, 0.1882, 0.8663], ["O", 0.6412, 0.2911, 0.6852], ["O", 0.5771, 0.5479, 0.8755], ["O", 0.3966, 0.3334, 0.6918], ["Nd", 0.8179, 0.4023, 0.7274], ["O", 0.2568, 0.0383, 0.6893], ["Nd", 0.0522, 0.9093, 0.822], ["Nd", 0.3583, 0.2121, 0.8799], ["O", 0.0262, 0.5608, 0.9028], ["O", 0.11, 0.8169, 0.6318], ["O", 0.3903, 0.2109, 0.7658], ["Al", 0.9506, 0.7278, 0.7713], ["O", 0.0082, 0.9875, 0.96], ["O", 0.1712, 0.7315, 0.6921], ["Al", 0.9378, 0.8872, 0.8792], ["O", 0.9307, 0.3611, 0.6899], ["O", 0.4391, 0.3455, 0.9177], ["O", 0.502, 0.484, 0.9642], ["O", 0.2149, 0.3397, 0.9596], ["O", 0.6109, 0.4191, 0.74], ["O", 0.6195, 0.3761, 0.8046], ["O", 0.6259, 0.6465, 0.6899], ["O", 0.4274, 0.6368, 0.9072], ["O", 0.0161, 0.5031, 0.9589], ["Nd", 0.8795, 0.0384, 0.9322], ["Nd", 0.2783, 0.6863, 0.7353], ["Al", 0.8156, 0.9166, 0.7818], ["O", 0.2874, 0.9877, 0.8299], ["O", 0.5069, 0.7236, 0.7456], ["Nd", 0.7045, 0.5773, 0.8335], ["O", 0.9397, 0.8915, 0.6968], ["Al", 0.4929, 0.6759, 0.7824], ["O", 0.6563, 0.9452, 0.6853], ["O", 0.5263, 0.0004, 0.6346], ["O", 0.0417, 0.7833, 0.8735], ["O", 0.6665, 0.839, 0.9553], ["Nd", 0.3762, 0.0125, 0.7841], ["Nd", 0.9046, 0.8223, 0.6514], ["O", 0.9771, 0.6338, 0.7443], ["Nd", 0.7346, 0.1691, 0.6664], ["Nd", 0.5056, 0.8672, 0.9291], ["O", 0.9042, 0.6786, 0.8059], ["Al", 0.6334, 0.1071, 0.8784], ["O", 0.3325, 0.6702, 0.7927], ["O", 0.3436, 0.1684, 0.9639], ["O", 0.8577, 0.9988, 0.8833], ["O", 0.8338, 0.8098, 0.8484], ["Nd", 0.736, 0.8541, 0.7184], ["O", 0.1883, 0.8643, 0.9624], ["O", 0.8132, 0.6213, 0.9583], ["Al", 0.0065, 0.6059, 0.867], ["O", 0.209, 0.4413, 0.7463], ["Nd", 0.2125, 0.198, 0.6607], ["O", 0.4105, 0.6339, 0.8445], ["Nd", 0.5191, 0.7404, 0.6581], ["O", 0.7157, 0.8311, 0.6308], ["O", 0.3315, 0.5961, 0.6942], ["O", 0.9427, 0.038, 0.8059], ["Nd", 0.8449, 0.3349, 0.9278], ["O", 0.798, 0.2878, 0.6219], ["Al", 0.3297, 0.0161, 0.9478], ["O", 0.0002, 0.2808, 0.9101], ["O", 0.3135, 0.9919, 0.9109], ["O", 0.3505, 0.1565, 0.6336], ["O", 0.2676, 0.3756, 0.8763], ["O", 0.8657, 0.2982, 0.7743], ["Nd", 0.1978, 0.498, 0.9281], ["O", 0.8607, 0.797, 0.9114], ["Nd", 0.0121, 0.7359, 0.9314], ["Nd", 0.2992, 0.8759, 0.8665], ["O", 0.1215, 0.3984, 0.8213], ["O", 0.8384, 0.1848, 0.9618], ["O", 0.1058, 0.0536, 0.8685], ["O", 0.3362, 0.6829, 0.9587], ["O", 0.7898, 0.5976, 0.6314], ["Nd", 0.1098, 0.8664, 0.7208], ["O", 0.7973, 0.0252, 0.7568], ["O", 0.4798, 0.5195, 0.6335], ["O", 0.7743, 0.152, 0.8537], ["O", 0.6146, 0.0773, 0.7956], ["O", 0.3084, 0.6919, 0.6341], ["Nd", 0.4579, 0.1787, 0.7183], ["O", 0.3408, 0.927, 0.7387], ["O", 0.6523, 0.1693, 0.7363], ["O", 0.1512, 0.3524, 0.6358], ["Al", 0.3655, 0.3275, 0.9504], ["Nd", 0.689, 0.9068, 0.8447], ["Nd", 0.7603, 0.2976, 0.8201], ["O", 0.0245, 0.036, 0.6324], ["Al", 0.4162, 0.546, 0.8745], ["O", 0.6547, 0.7991, 0.7996], ["Nd", 0.3059, 0.916, 0.6561], ["Al", 0.2525, 0.5823, 0.8255], ["O", 0.1202, 0.8838, 0.7754], ["Nd", 0.6312, 0.6115, 0.9249], ["Al", 0.7193, 0.1258, 0.765]]}, "definitions": "The barrier for holes is the channel's valence edge less the insulator's, and that for electrons is the insulator's conduction edge less the channel's. By our own rule, the glass's valence edge passes over one filled level for every 20 anions, which in oxides usually puts it 0.2 to 0.7 eV under the highest, and with nitrogen can put it further. Its conduction edge passes over up to as many empty levels that are spread over fewer than ten atoms.", "run_times": ["r²SCAN and HSE06 on the channel's crystal in our DFT code (4 atoms): 11 s on 16 vCPUs (Intel Xeon).", "melt, quench and vibrations of the glass with PET-MAD, 6 runs (100 atoms): 1,075 to 3,062 s each on 4 vCPUs (AMD EPYC, Intel Xeon).", "r²SCAN relaxation of the glass in our DFT code, 6 runs (100 atoms): 158 to 390 s each on 16 vCPUs (AMD EPYC, Intel Xeon).", "levels of the glass in our DFT code, once with HSE06 and twice with dielectric-dependent PBE0, 6 runs (100 atoms): 225 to 413 s each on 16 vCPUs (AMD EPYC, Intel Xeon).", "melt and quench of the insulator on the channel with PET-MAD, 10 runs (277 atoms): 815 to 1,832 s each on 16 vCPUs (AMD EPYC, Intel Xeon).", "r²SCAN relaxation of the stack in our DFT code, 10 runs (367 atoms): 494 to 1,113 s each on 16 vCPUs (Intel Xeon)."]}